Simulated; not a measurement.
{"formula": "Ca2Zr3O8", "space_group": "C2/m", "property": "electronic permittivity and Born charges", "method": {"name": "HSE06 perturbation theory, with the ions held, on the structure from r²SCAN", "program": "dft", "known_error": "In our tests of HSE06 on 19 crystals without moments, the electronic permittivity was typically 2% from the measured one, and at worst 35% too low."}, "notes": ["Those differ slightly, which adds to the error of any difference between the runs, and can by itself fail a check.", "The indices and the reflectance, at normal incidence, hold well below the gap and above the vibrations, and the polarisability is by Clausius and Mossotti's relation. A single permittivity is a mean over directions, and the single index and the reflectance follow from the mean electronic permittivity. The principal indices are listed lowest first, and the birefringence is their spread.", "Tensors have x along a and y in the plane of a and b, and a Born tensor is that of the atom at its site's listed position, with a row for each direction of the field. An element's sites are numbered in the structure's order.", "The structure's stability wasn't tested in HSE06.", "The remaining notes are on the crystal's structure and ground state.", "The gap in r²SCAN is typically 20 to 30% too narrow, by our tests."], "caution": "Some of these results are doubtful; see the notes after them.", "structure": {"cell": {"a": 11.301, "b": 6.514, "c": 5.422, "beta": 111.2}, "sites": [["Ca", "4i", 0.2799, 0, 0.849], ["Zr", "2a", 0, 0, 0], ["Zr", "4h", 0, 0.2639, 0.5], ["O", "4i", 0.1017, 0, 0.4138], ["O", "4i", 0.3968, 0, 0.5687], ["O", "8j", 0.1109, 0.2185, 0.8974]], "relaxed_in": "r²SCAN", "starting_structure": "a calculated one from the Open Quantum Materials Database"}, "values": {"electronic_permittivity": 3.52, "refractive_index": 1.88, "principal_refractive_indices": [1.752, 1.925, 1.944], "birefringence": 0.192, "reflectance_below_the_gap": 0.093, "electronic_polarisability_Å3_per_formula_unit": 20.3, "electronic_permittivity_tensor": [[3.13, 0, -0.19], [0, 3.78, 0], [-0.19, 0, 3.64]], "born_charges_e": [{"site": "Ca", "mean": 2.51, "tensor": [[2.94, 0, 0.22], [0, 2.24, 0], [0.32, 0, 2.34]]}, {"site": "Zr1", "mean": 4.87, "tensor": [[4.29, 0, -1.55], [0, 4.64, 0], [-2.0, 0, 5.7]]}, {"site": "Zr2", "mean": 4.63, "tensor": [[2.91, 0, -0.3], [0, 6.08, 0], [-0.2, 0, 4.89]]}, {"site": "O1", "mean": -2.45, "tensor": [[-1.72, 0, 0.16], [0, -2.69, 0], [0.22, 0, -2.95]]}, {"site": "O2", "mean": -2.34, "tensor": [[-2.18, 0, 0.51], [0, -3.44, 0], [0.48, 0, -1.41]]}, {"site": "O3", "mean": -2.39, "tensor": [[-2.05, -0.53, 0.09], [-0.58, -2.26, 0.38], [0.09, 0.36, -2.86]]}]}, "ground_state": {"method": "r²SCAN", "program": "dft", "energy_above_hull_meV_per_atom": 59, "magnetic_order": "none"}, "notes_on_the_results": {"notes": ["The field's k-mesh was a little too coarse. So HSE06's response is corrected by two thirds of the change that r²SCAN shows from that mesh to a converged one, since HSE06's electronic permittivity changed by about that share in our tests. Uncorrected, the mean electronic permittivity is 3.50.", "The remaining notes are on the crystal's structure and ground state.", "Learned potentials relaxed some other structures of this formula and put them higher, and DFT didn't calculate them, so one may still be lower."]}, "run_times": {"this_property": ["HSE06 single point (13 atoms, 16 k-points): 8 s on 16 vCPUs (AMD EPYC).", "HSE06 DFPT permittivity and Born charges with their ground state (13 atoms, 16 k-points): 4.1 min on 16 vCPUs (AMD EPYC).", "r²SCAN DFPT permittivity and Born charges with their ground state (13 atoms, 16 k-points): 1.9 min on 4 vCPUs (AMD EPYC).", "r²SCAN DFPT permittivity and Born charges with their ground state (13 atoms, 60 k-points, further k-points of its own for the field's response): 19 s on 4 vCPUs (AMD EPYC 9R45).", "Together these used 76 vCPU-minutes."]}}